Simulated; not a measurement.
{"formula": "Sr2Ag3Zn2", "space_group": "C2/m", "property": "electric field gradients and quadrupole couplings", "method": {"name": "r²SCAN", "program": "dft", "known_error": "In our tests on 74 crystals, 83 quadrupole couplings of various elements lay typically 10% from the measured ones, and within 25% four times in five, though small ones can be far off."}, "notes": ["The gradients are for atoms at rest. Vzz is the tensor's principal value of largest size. A coupling is the size of eQVzz/h, for the isotope's tabulated quadrupole moment Q (Stone, IAEA, INDC(NDS)-0833, 2021). A site's number counts its element's sites in the structure's order."], "caution": "Some of these results are doubtful; see the notes after them.", "structure": {"cell": {"a": 11.311, "b": 4.247, "c": 7.655, "beta": 115.83}, "sites": [["Sr", "4i", 0.3689, 0, 0.2411], ["Ag", "2a", 0, 0, 0], ["Ag", "4i", 0.1478, 0, 0.427], ["Zn", "4i", 0.3593, 0, 0.7934]], "relaxed_in": "r²SCAN", "starting_structure": "a calculated one from the Alexandria database"}, "values": {"sites": {"Sr": {"Vzz_1e21_V_per_m2": 3.51, "asymmetry": 0.81, "isotope": "87Sr", "quadrupole_coupling_size_MHz": 25.9, "highest_NQR_line_MHz": 4.08}, "Ag1": {"Vzz_1e21_V_per_m2": 8.7, "asymmetry": 0.85}, "Ag2": {"Vzz_1e21_V_per_m2": -6.23, "asymmetry": 0.96}, "Zn": {"Vzz_1e21_V_per_m2": 5.09, "asymmetry": 0.03, "Vzz_axis": "at 71° to its shortest bond (to Ag)", "isotope": "67Zn", "quadrupole_coupling_size_MHz": 15.0, "highest_NQR_line_MHz": 4.5}}}, "ground_state": {"method": "r²SCAN", "program": "dft", "energy_above_hull_meV_per_atom": 58, "magnetic_order": "none"}, "notes_on_the_results": {"notes": ["At Sr, Ag1 and Ag2, a coarser mesh of k-points may change the gradient by up to a quarter, or by 0.04 × 10²¹ V/m² where it is small.", "Where the asymmetry is near 1, Vzz's sign and axis say little."]}, "run_times": {"this_property": ["r²SCAN single point with electric field gradients, 2 runs (7 atoms): 19 s (1,280 k-points) and 30 s (2,400 k-points) on 16 vCPUs (AMD EPYC)."]}}